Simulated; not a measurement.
{"formula": "Ti3SnO7", "space_group": "P2_1/m", "property": "Seebeck coefficient against doping and temperature", "of": {"carriers": "electrons"}, "method": {"name": "Boltzmann equation at a constant relaxation time, on HSE06's bands with spin–orbit coupling, as our own script fitted them to its levels and r²SCAN's", "program": "The DFT code and BoltzTraP2 26.3.1", "known_error": "In our only tests with gaps over 1 eV in r²SCAN, on three oxides and TiCoSb, whose gaps reach 2.2 eV, it fell short of all 14 measured coefficients, typically by a third. Our checks add no k-points between the lines that a note describes, so a value can occasionally be off by several times what they show, above all where many bands cross near an edge, as in a supercell."}, "notes": ["Each mass is that of one parabolic band with as many electrons and the same conductivity or Seebeck coefficient.", "While one sign of carrier conducts, the coefficient depends on how the relaxation time changes with energy, and not on its length. The second set of values has scattering in proportion to the density of states, which in doped crystals missed measurements by more, nearly always falling short, and sometimes had the wrong sign.", "Doping only moves the Fermi level in the static crystal's bands, which is crude at 10²¹ per cm³. Phonon drag and polarons are left out, and whether the crystal can be so doped or so heated isn't calculated.", "The remaining notes are on the crystal's structure and ground state.", "The gap in r²SCAN is typically 20 to 30% too narrow, by our tests."], "caution": "Some of these results are doubtful; see the notes after them.", "values": {"net_doping_per_cm3": [1e+18, 1e+19, 1e+20, 1e+21], "seebeck_coefficient_microvolt_per_K": {"300 K": [-707, -509, -310, -121], "600 K": [-775, -577, -379, -184], "900 K": [-813, -615, -416, -220]}, "seebeck_coefficient_with_scattering_by_density_of_states_microvolt_per_K": {"300 K": [-704, -506, -306, -93], "600 K": [-742, -544, -345, -142], "900 K": [-774, -576, -377, -178]}, "seebeck_coefficient_by_axis_microvolt_per_K": {"best conducting": {"300 K": [-704, -506, -307, -113], "600 K": [-762, -564, -365, -168], "900 K": [-797, -598, -400, -202]}, "second": {"300 K": [-730, -531, -334, -167], "600 K": [-840, -642, -444, -252], "900 K": [-872, -673, -475, -275]}, "third": {"300 K": [-751, -554, -364, -248], "600 K": [-874, -675, -477, -270], "900 K": [-881, -683, -484, -279]}}, "conductivity_over_relaxation_time_1e18_per_ohm_m_s": {"300 K": [0.0076, 0.076, 0.76, 7.3], "600 K": [0.0069, 0.069, 0.68, 6.5], "900 K": [0.0058, 0.058, 0.58, 5.5]}, "conductivity_over_relaxation_time_by_axis_1e18_per_ohm_m_s": {"best conducting": {"300 K": [0.021, 0.21, 2.1, 20], "600 K": [0.018, 0.17, 1.7, 16], "900 K": [0.014, 0.14, 1.4, 13]}, "second": {"300 K": [0.0018, 0.018, 0.18, 1.9], "600 K": [0.0023, 0.023, 0.23, 2.6], "900 K": [0.0026, 0.026, 0.26, 2.8]}, "third": {"300 K": [0.00043, 0.0043, 0.043, 0.51], "600 K": [0.00082, 0.0082, 0.083, 0.99], "900 K": [0.001, 0.01, 0.1, 1.1]}}, "fermi_level_above_the_conduction_band_bottom_eV": {"300 K": [-0.16, -0.1, -0.04, 0.05], "600 K": [-0.36, -0.24, -0.12, 0.02], "900 K": [-0.59, -0.41, -0.23, -0.03]}, "conductivity_mass_in_electron_masses": {"300 K": [3.7, 3.7, 3.7, 3.9], "600 K": [4.1, 4.1, 4.1, 4.3], "900 K": [4.8, 4.8, 4.9, 5.1]}, "seebeck_mass_in_electron_masses": {"300 K": [5.2, 5.2, 5.1, 4.5], "600 K": [4.4, 4.4, 4.4, 4.2], "900 K": [4.0, 4.0, 3.9, 3.8]}, "highest_power_factor_over_relaxation_time_1e10_W_per_m_K2_s": {"300 K": 11, "600 K": 22, "900 K": 27}, "doping_at_that_power_factor_per_cm3": {"300 K": 6e+20, "600 K": 1e+21, "900 K": 1e+21}, "seebeck_coefficient_at_that_power_factor_microvolt_per_K": {"300 K": -161, "600 K": -184, "900 K": -220}, "gap_of_these_bands_eV": 2.52}, "structure": {"cell": {"a": 6.561, "b": 3.779, "c": 10.748, "beta": 97.94}, "sites": [["Ti", "2e", 0.0485, 0.25, 0.3951], ["Ti", "2e", 0.1942, 0.25, 0.0649], ["Ti", "2e", 0.7497, 0.25, 0.156], ["Sn", "2e", 0.5007, 0.25, 0.6385], ["O", "2e", 0.0688, 0.25, 0.2169], ["O", "2e", 0.2397, 0.25, 0.8818], ["O", "2e", 0.3422, 0.25, 0.4505], ["O", "2e", 0.458, 0.25, 0.1235], ["O", "2e", 0.7484, 0.25, 0.3271], ["O", "2e", 0.8567, 0.25, 0.9806], ["O", "2e", 0.9684, 0.25, 0.5727]], "relaxed_in": "r²SCAN", "starting_structure": "a guess, made by putting other elements into another crystal's structure, and relaxing or resizing it with learned potentials"}, "ground_state": {"method": "r²SCAN", "program": "dft", "energy_above_hull_meV_per_atom": 36, "magnetic_order": "none"}, "notes_on_the_results": {"notes": ["The bands are r²SCAN's, corrected by a fit to HSE06's own levels at 38 k-points. Near the edges the fit misses a point that is left out of it by about 4 meV, on average.", "The bands have a gap of 2.52 eV, against a gap of 1.67 eV in r²SCAN with spin–orbit coupling.", "Within 0.3 eV of their bottom, the conduction bands have minima at Γ (one valley), at the zone-boundary point k = (0.5, 0, 0) (one valley, 0.06 eV higher), at the zone-boundary point k = (0, 0, 0.5) (one valley, 0.09 eV higher), at a point near k = (0, 0.41, 0.5) (2 valleys, 0.11 eV higher) and further off at other points. Here k is in the reciprocal axes of the conventional cell. Valleys with a barrier of under 15 meV between them count as one. Where two bands cross, the interpolation can make the crossing look like a valley.", "The sums count the calculated bands' states within 1.2 eV of the band edges, with BoltzTraP2's limit on the Fermi function's argument (fd._FD_XMAX) set to 60. For the second set, our script finds the mean squared velocity at each energy in bins of 0.005 meV, on up to eight randomly shifted k-meshes.", "BoltzTraP2 interpolated the bands from 603 k-points that symmetry leaves distinct, and misses further points near the edges by about 2 meV. The crystal's lattice planes lie up to 10.6 Å apart, so each k-point near a band edge was put on a line of 12 across the zone, at right angles to those planes. As a check, the sums were repeated with lines of half as many, and with a Fourier series that is smoother from one line to the next, each time with other random shifts. That changes the given tables of Seebeck coefficients and conductivities by 3% or less, with a coefficient's size taken as at least 86 μV/K and at most 500.", "The values without an axis are for grains of all orientations side by side. In so low a symmetry the axes are the conductivity's principal ones, which are found anew at each doping and temperature. It can conduct under 5% as well along the third as it does at best, so the coefficient there is of little use.", "The highest power factor is sought among the dopings of 10¹⁷ to 10²¹ per cm³ that give the coefficient the carriers' own sign, and leave the Fermi level within 0.5 eV of the gap. At 600 and 900 K it is still rising at one of those limits."]}, "run_times": {"this_property": ["r²SCAN+SOC single point with band energies, 13 runs (22 atoms, 36 k-points): from 17 s (bands at 8 k-points) to 2.3 min (bands at 71 k-points) on 16 vCPUs, summing to 12 min.", "Gaussian-process model of a hybrid's correction to the bands, 3 runs: 2 to 3 s each on 4 vCPUs (AMD EPYC), summing to 7 s.", "HSE06+SOC single point with band energies, 4 runs (22 atoms, 18 k-points, light settings): from 1.7 min (bands at 6 k-points) to 1.8 min (bands at 9 k-points) on 32 vCPUs (AMD EPYC), summing to 6.9 min.", "BoltzTraP2, band interpolation and Boltzmann transport, 3 runs (22 atoms, 14 bands): from 18 s to 21 s (both of those: 603 irreducible k-points) on 4 vCPUs (AMD EPYC), summing to 59 s.", "BoltzTraP2, band interpolation and search for valleys (22 atoms, 14 bands, 326 irreducible k-points): 5 s on 4 vCPUs (AMD EPYC).", "Together these used 7.1 vCPU-hours."]}}